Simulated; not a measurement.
{"formula": "Ni4GeP", "space_group": "Pnma", "property": "Bader charges", "method": {"name": "r²SCAN, with Bader's analysis of the density", "program": "our DFT code", "known_error": "In our tests on over 100 crystals, our DFT code's and VASP's mean charges of an element differed by 0.01 e in the median, and by about 0.3 e at most, in perchlorates, where our DFT code's match a calculation with all the electrons."}, "notes": ["Sites are numbered by element in the order of the structure's list, and are given only where an element's atoms differ by 0.05 e or more.", "A Bader charge is not an oxidation state: in a salt it's usually smaller, and in an alloy it also counts how the atoms share the space.", "Our own script averages the atoms' charges, and gives any maximum of the density on a bond between two like atoms of a non-metal or metalloid to those atoms.", "Electrons between the atoms, as in an electride, count as an atom's unless the density has a maximum there."], "structure": {"cell": {"a": 5.936, "b": 3.285, "c": 14.013}, "sites": [["Ni", "4c", 0.0061, 0.25, 0.0646], ["Ni", "4c", 0.0568, 0.25, 0.7929], ["Ni", "4c", 0.1251, 0.25, 0.3477], ["Ni", "4c", 0.1316, 0.25, 0.5492], ["Ge", "4c", 0.2519, 0.25, 0.1898], ["P", "4c", 0.2506, 0.25, 0.9407]], "relaxed_in": "r²SCAN", "starting_structure": "a calculated one from the Alexandria database"}, "values": {"mean_charges_e": {"Ni": 0.1, "Ge": 0.05, "P": -0.44}, "charges_of_unlike_sites_e": {"Ni1": 0.06, "Ni2": 0.1, "Ni3": 0.01, "Ni4": 0.23}, "mean_basin_volumes_Å3": {"Ni": 10.6, "Ge": 13.7, "P": 12.3}}, "ground_state": {"method": "r²SCAN", "program": "our DFT code", "energy_above_hull_meV_per_atom": 20, "magnetic_order": "none"}, "run_times": {"this_property": ["Our DFT code, r²SCAN single point with Bader charges (24 atoms, 336 k-points): 2.2 min on 16 vCPUs (Intel Xeon)."]}}